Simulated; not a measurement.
{"formula": "AuCrS4", "space_group": "P2/m", "property": "electric field gradients and quadrupole couplings", "method": {"name": "r²SCAN", "program": "dft", "known_error": "These runs use the DFT code's usual PAW data, as the ground state did."}, "notes": ["The gradients are for atoms at rest. Vzz is the tensor's principal value of largest size. A coupling is the size of eQVzz/h, for the isotope's tabulated quadrupole moment Q (Stone, IAEA, INDC(NDS)-0833, 2021). A site's number counts its element's sites in the structure's order.", "Spin–orbit coupling is left out, which can move the gradients at and beside Au. In our tests it moved some heavy elements' by next to nothing, and Bi's in Bi₂Se₃ by over half.", "The gradients are those of the magnetic state, whose order, uneven filling of the orbitals or slight distortion can give a site a gradient or an asymmetry that the structure's symmetry forbids. Where it makes a site's atoms differ, the largest is given. An NQR line leaves out the hyperfine field of that order, which would split it.", "The remaining notes are on the crystal's structure and ground state.", "r²SCAN can choose the wrong magnetic order, or give one to a crystal that really has none."], "caution": "Some of these results are doubtful; see the notes after them.", "values": {"sites": {"Au": {"Vzz_1e21_V_per_m2": 20.1, "asymmetry": 0.5, "Vzz_axis": "at 88° to its shortest bond (to S)", "isotope": "197Au", "quadrupole_coupling_size_MHz": 265, "highest_NQR_line_MHz": 138}, "Cr": {"Vzz_1e21_V_per_m2": -0.65, "asymmetry": 0.88, "isotope": "53Cr", "quadrupole_coupling_size_MHz": 2.37, "highest_NQR_line_MHz": 1.33}, "S1": {"Vzz_1e21_V_per_m2": 21.9, "asymmetry": 0.22, "isotope": "33S", "quadrupole_coupling_size_MHz": 36.8, "highest_NQR_line_MHz": 18.5}, "S2": {"Vzz_1e21_V_per_m2": -12.8, "asymmetry": 0.16, "isotope": "33S", "quadrupole_coupling_size_MHz": 21.6, "highest_NQR_line_MHz": 10.8}}}, "structure": {"cell": {"a": 4.74, "b": 3.534, "c": 6.994, "beta": 91.5}, "sites": [["Au", "1a", 0, 0, 0], ["Cr", "1f", 0, 0.5, 0.5], ["S", "2m", 0.3203, 0, 0.4095], ["S", "2n", 0.1964, 0.5, 0.8207]], "relaxed_in": "r²SCAN", "starting_structure": "a guess, made by putting other elements into another crystal's structure, and relaxing or resizing it with learned potentials"}, "ground_state": {"method": "r²SCAN", "program": "dft", "energy_above_hull_meV_per_atom": 53, "magnetic_order": "antiferromagnetic"}, "notes_on_the_results": {"notes": ["By Löwdin's projections in the DFT code, Au's d orbitals hold 9.36 electrons, and dxy + dx²−y² − (dxz + dyz)/2 − dz² is −0.44, with z along the axis of Vzz. These counts move charge from anions to cations, so they compare only between sites with like neighbours, and to about 0.03 electron. A positive imbalance makes Vzz more positive, but uneven p orbitals, which aren't counted, often outweigh it.", "The gradient at Au is less sure than the known error says. Those of linear gold(I) were 11 to 38% too small, and those of square-planar gold(III) up to 1.9 mm/s off, most of all where the measured one is near zero.", "Where the asymmetry is near 1, Vzz's sign and axis say little.", "The remaining notes are on the crystal's structure and ground state.", "Calculated moments can open a gap as narrow as this crystal's in one that is really a metal, as r²SCAN's do in TaSe₂, though a real gap may also be wider."]}, "run_times": {"this_property": ["r²SCAN single point with electric field gradients (12 atoms, 168 k-points, spin-polarised): 58 s on 4 vCPUs (Intel Xeon).", "r²SCAN single point (12 atoms, 168 k-points, spin-polarised): 14 s on 16 vCPUs (AMD EPYC).", "Together these used 7.6 vCPU-minutes."]}}